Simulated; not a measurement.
{"series": "Loss of OH from In(OH)ₙ(NMe2)₃₋ₙ as a radical, in the gas", "what_changes": "the number of OH ligands, n", "about": "These values are gathered from the members' own records, and the series may have further members that aren't given here. A pair of members is compared in the methods that have both. The methods disagree on it if two put it in opposite orders, each by more than any stated margin, and it's otherwise too close to tell if one is within that margin. Signs are counted likewise. A percentage is null where the mean size is within the margin. Agreement between methods doesn't show that they're right.", "quantities": [{"quantity": "the reaction's enthalpy at 298 K, in kJ/mol", "methods_and_checks": ["Single points, in Gaussian bases, on PBE0-D3(BJ) structures, with shared vibrational and spin–orbit terms. CCSD(T) is in a triple-zeta basis, with MP2's correction to quadruple zeta. A member may never have been made. The check that follows covers only the members that are marked as within it. On 36 measured main-group bond enthalpies (nearly all to H, halogens or alkyls, and none of them to Ga or In), ωB97M-V is off by a mean of 10 kJ/mol (3.1%), and passes the marks that were set beforehand."], "members": [{"member": "In(NMe2)2(OH)", "note": "The DFT code warned of In(NMe2)2 in CCSD(T) (large singles), so that method's value is less sure.", "ωB97M-V": 362.4, "PBE0-D3(BJ)": 337.0, "r²SCAN-D4": 323.6, "ωB97M(2)": 365.8, "CCSD(T)": 359.5}, {"member": "In(NMe2)(OH)2", "note": "The DFT code warned of In(NMe2)(OH) in CCSD(T) (large singles), so that method's value is less sure.", "ωB97M-V": 355.0, "PBE0-D3(BJ)": 330.7, "r²SCAN-D4": 320.9, "ωB97M(2)": 359.5, "CCSD(T)": 354.2}, {"member": "In(OH)3", "ωB97M-V": 345.8, "PBE0-D3(BJ)": 329.1, "r²SCAN-D4": 326.3, "ωB97M(2)": 350.6, "CCSD(T)": 349.4}], "agreement": {"margin": 4.0, "all methods": {"on_each_member's_sign": {"agree": 3, "disagree": 0}, "on_each_pair's_order": {"agree": 0, "disagree": 1, "too_close_to_tell": 2}}, "PBE0-D3(BJ) against ωB97M-V": {"on_each_member's_sign": {"agree": 3, "disagree": 0}, "on_each_pair's_order": {"agree": 2, "disagree": 0, "too_close_to_tell": 1}, "mean_difference": -22.1, "mean_absolute_difference_as_percent_of_the_mean_size": 6.2, "mean_absolute_difference_in_changes_between_members_as_percent_of_their_mean_size": 52.4}, "r²SCAN-D4 against ωB97M-V": {"on_each_member's_sign": {"agree": 3, "disagree": 0}, "on_each_pair's_order": {"agree": 0, "disagree": 1, "too_close_to_tell": 2}, "mean_difference": -30.8, "mean_absolute_difference_as_percent_of_the_mean_size": 8.7, "mean_absolute_difference_in_changes_between_members_as_percent_of_their_mean_size": 116.3}, "ωB97M(2) against ωB97M-V": {"on_each_member's_sign": {"agree": 3, "disagree": 0}, "on_each_pair's_order": {"agree": 3, "disagree": 0}, "mean_difference": 4.23, "mean_absolute_difference_as_percent_of_the_mean_size": 1.2, "mean_absolute_difference_in_changes_between_members_as_percent_of_their_mean_size": 8.4}, "CCSD(T) against ωB97M-V": {"on_each_member's_sign": {"agree": 3, "disagree": 0}, "on_each_pair's_order": {"agree": 3, "disagree": 0}, "mean_difference": -0.0333, "mean_absolute_difference_as_percent_of_the_mean_size": 0.7, "mean_absolute_difference_in_changes_between_members_as_percent_of_their_mean_size": 39.2}}}, {"quantity": "the length of the bond that breaks, in Å", "methods_and_checks": ["Relaxed in PBE0-D3(BJ), in the DFT code. On 33 measured gas-phase bond lengths, PBE0-D3(BJ) is off by a mean of 0.009 Å (0.5%), and passes the marks that were set beforehand."], "members": [{"member": "In(NMe2)2(OH)", "PBE0-D3(BJ)": 1.994}, {"member": "In(NMe2)(OH)2", "PBE0-D3(BJ)": 1.986}, {"member": "In(OH)3", "PBE0-D3(BJ)": 1.974}]}]}